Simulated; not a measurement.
{"formula": "Cs2NiIrO6", "space_group": "P-3m1", "property": "electric field gradients and quadrupole couplings", "method": {"name": "r²SCAN+U (U = 2.4 eV on Ni)", "program": "our DFT code", "known_error": "These runs use our DFT code's usual PAW data, as the ground state did."}, "notes": ["The gradients are for atoms at rest. Vzz is the tensor's principal value of largest size. A coupling is the size of eQVzz/h, for the isotope's tabulated quadrupole moment Q (Stone, IAEA, INDC(NDS)-0833, 2021).", "Spin–orbit coupling is left out, which can move the gradients at and beside Ir. In our tests it moved some heavy elements' by next to nothing, and Bi's in Bi₂Se₃ by over half.", "The gradients are those of the magnetic state, whose order, uneven filling of the orbitals or slight distortion can give a site a gradient or an asymmetry that the structure's symmetry forbids. Where it makes a site's atoms differ, the largest is given. An NQR line leaves out the hyperfine field of that order, which would split it.", "The gradient at Ir depends on how its open d shell is filled, which spin–orbit coupling, left out here, can change. In our tests on four salts of Fe with nearly degenerate d orbitals, the splittings were mostly 1.6 to 3 times too large.", "The remaining notes are on the crystal's structure and ground state.", "With spin–orbit coupling a gap in r²SCAN+U is usually too narrow, so it needn't be nearer the real one than the gap without.", "The magnetic orders were compared without spin–orbit coupling, which is strong on Ir, and can change which is lowest.", "r²SCAN+U can choose the wrong magnetic order, or give one to a crystal that really has none."], "caution": "The crystal's structure or ground state is in some doubt; see the notes after the results.", "structure": {"cell": {"a": 6.36, "c": 5.03}, "sites": [["Cs", "2d", "1/3", "2/3", 0.2257], ["Ni", "1a", 0, 0, 0], ["Ir", "1b", 0, 0, 0.5], ["O", "6i", 0.1308, 0.8692, 0.7561]], "relaxed_in": "r²SCAN+U (U = 2.4 eV on Ni)", "starting_structure": "a calculated one from the Alexandria database"}, "values": {"sites": {"Cs": {"Vzz_1e21_V_per_m2": 5.86, "asymmetry": 0.02, "isotope": "133Cs", "quadrupole_coupling_size_MHz": 0.486, "highest_NQR_line_MHz": 0.104}, "Ni": {"Vzz_1e21_V_per_m2": 3.02, "asymmetry": 0.01, "isotope": "61Ni", "quadrupole_coupling_size_MHz": 11.8, "highest_NQR_line_MHz": 5.91}, "Ir": {"Vzz_1e21_V_per_m2": -9.09, "asymmetry": 0.0, "Vzz_axis": "along c", "isotope": "191Ir", "quadrupole_coupling_size_MHz": 179, "highest_NQR_line_MHz": 89.6}, "O": {"Vzz_1e21_V_per_m2": -9.88, "asymmetry": 0.6, "isotope": "17O", "quadrupole_coupling_size_MHz": 6.11, "highest_NQR_line_MHz": 1.73}}}, "ground_state": {"method": "r²SCAN+U", "program": "our DFT code", "energy_above_hull_meV_per_atom": 66, "magnetic_order": "antiferromagnetic"}, "notes_on_the_results": {"notes": ["By Löwdin's projections in our DFT code, Ir's d orbitals hold 6.60 electrons, and dxy + dx²−y² − (dxz + dyz)/2 − dz² is +0.19, with z along the axis of Vzz. These counts move charge from anions to cations, so they compare only between sites with like neighbours, and to about 0.03 electron. A positive imbalance makes Vzz more positive, but uneven p orbitals, which aren't counted, often outweigh it.", "The gradient at Ir is less sure than the known error says.", "The gradient at Ni is less sure than the known error says. In our repeats of gradients over 0.3 × 10²¹ V/m² that passed our other checks, our DFT code's and VASP's sizes differed by over a quarter at 17 of 48 sites of Ni, against 4% of the sites of most other elements.", "The remaining notes are on the crystal's structure and ground state.", "The crystal has moments on Ir, which has no U, and in our tests on such compounds the gap in r²SCAN+U was typically a third of HSE06's."]}, "run_times": {"this_property": ["Our DFT code, r²SCAN+U single point with electric field gradients (20 atoms, 135 k-points, spin-polarised): 1.8 min on 4 vCPUs (Intel Xeon).", "Our DFT code, r²SCAN+U single point (20 atoms, 135 k-points, spin-polarised): 38 s on 16 vCPUs (Intel Xeon).", "Together these used 17 vCPU-minutes."]}}